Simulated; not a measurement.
{"formula": "SnP2S6", "space_group": "R3", "property": "relaxed structure and ground state", "method": {"name": "r²SCAN+rVV10", "program": "dft", "spin_orbit_shift_from": {"band gap": "r²SCAN+rVV10+SOC", "formation energy": "r²SCAN+rVV10+SOC"}, "in_general": "The crystal is relaxed with density functional theory in a plane-wave PAW code, using r²SCAN+rVV10, with spin. That is r²SCAN, a meta-GGA functional, with the nonlocal rVV10 term for dispersion forces. DFT starts from a learned potential's guess (PET-MAD or PET-OMat) where that lies near the starting structure, and from the starting structure too where the guess goes far. A few collinear magnetic orders are tried wherever a moment survives, and the relaxation keeps the starting symmetry unless such an order lowers it. All this is at 0 K, for perfectly ordered crystals, without zero-point energy, spin–orbit coupling or a Hubbard U."}, "values": {"volume_Å3_per_atom": 22.62, "density_g_per_cm3": 3.04, "formation_energy_eV_per_atom": -0.373, "cohesive_energy_eV_per_atom": 3.6, "band_gap_eV": 1.56, "least_direct_gap_eV": 1.73, "formation_energy_with_spin_orbit_eV_per_atom": -0.371, "band_gap_with_spin_orbit_eV": 1.56, "magnetic_order": "none"}, "structure": {"cell": {"a": 6.017, "c": 19.484}, "sites": [["Sn", "3a", 0, 0, 0], ["P", "3a", 0, 0, 0.2757], ["P", "3a", 0, 0, 0.3896], ["S", "9b", 0.0122, 0.3393, 0.0845], ["S", "9b", 0.0132, 0.676, 0.9148]], "relaxed_in": "r²SCAN+rVV10", "starting_structure": "a calculated one from the Materials Project", "before_relaxation": {"space_group": "R3", "cell": {"a": 6.059, "c": 20.255}, "sites": [["Sn", "3a", 0, 0, 0], ["P", "3a", 0, 0, 0.2782], ["P", "3a", 0, 0, 0.3877], ["S", "9b", 0.0183, 0.3397, 0.0816], ["S", "9b", 0.0191, 0.6808, 0.9179]]}}, "notes_on_the_results": {"notes": ["Relaxed SnP₂S₆: space group R3, 9 atoms in the primitive cell, 22.62 Å³ per atom, 3.04 g/cm³", "Neighbours: Sn has 6 S at 2.59 Å [SnS₆ octahedron, angles 83 to 98°]. P1 has 3 S at 2.03 Å and 1 P at 2.22 Å. P2 has 3 S at 2.03 Å and 1 P at 2.22 Å. S1 has 1 P at 2.03 Å and 1 Sn at 2.59 Å (P–S–Sn 103°). S2 has 1 P at 2.03 Å and 1 Sn at 2.59 Å (P–S–Sn 104°).", "The strongest bonds, judged by their lengths, form layers, and the shortest contact between those is S–S at 3.75 Å.", "Formation energy: −0.373 eV per atom, from grey Sn (space group Fd-3m), black P (space group Cmce; measured enthalpies usually start from red P or else from white P, which lies higher) and orthorhombic S₈ (space group Fddd).", "Magnetism: no moments survive from a start with parallel spins.", "Band gap (r²SCAN+rVV10): 1.56 eV, indirect, from a point near k = (0.68, −0.34, 0.25) to Γ. The least direct gap is 1.73 eV, at a point near k = (0.66, −0.35, 0.21). Here k is in the reciprocal axes of the conventional cell.", "Band gap in r²SCAN+rVV10, with spin–orbit coupling: 1.56 eV, against 1.56 eV without it. With it the least direct gap is 1.73 eV.", "In r²SCAN+rVV10 the coupling raises the formation energy by 0.002 eV per atom, to −0.371."]}, "run_times": {"this_calculation": ["r²SCAN+rVV10 single point, 2 runs (9 atoms): 6 s (32 k-points) and 7 s (50 k-points, spin-polarised) on 4 vCPUs (AMD EPYC).", "r²SCAN+rVV10 relaxation (9 atoms, 50 k-points, 8 steps): 25 s on 4 vCPUs (Intel Xeon Platinum 8488C).", "r²SCAN+rVV10 relaxation (9 atoms, 200 k-points, 2 steps): 4 s on 16 vCPUs (AMD EPYC).", "r²SCAN+rVV10 single point with band energies, 3 runs (9 atoms, 4×4×4 k-mesh): from 10 s (bands at 64 k-points) to 16 s (bands at 60 k-points) on 4 vCPUs (AMD EPYC), summing to 39 s.", "r²SCAN+rVV10+SOC single point with band energies (9 atoms, 32 k-points, bands at 11 k-points): 7 s on 16 vCPUs (AMD EPYC).", "Together these used 8.1 vCPU-minutes."]}}